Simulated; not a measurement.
{"formula": "SrCu2Ga5", "space_group": "Immm", "property": "optical response and colour of a metal", "method": {"name": "r²SCAN", "program": "dft", "known_error": "In our tests on 21 metals, its reflectance near 633 nm missed the measured one by 4 percentage points in the median, but by 19 to 28 in copper, TiN and AuAl₂, and in an earlier test by 38 in VN."}, "notes": ["The spectrum is that of independent particles, without local fields or spin–orbit coupling. The free electrons' damping isn't calculated, but taken as 0.1 eV. The transitions between bands are smeared by 0.1 eV, and their lifetimes, which would smooth peaks and dips, are left out.", "A reflectance is a flat surface's at normal incidence, and the colour is that of its mirror reflection in daylight. They and ε are means over polarisations. The film is free-standing and has that mean ε, and the sunlight is AM1.5G. The sphere is far smaller than the wavelength, and a value for a range is a mean over photon energy.", "r²SCAN puts the filled d bands of Cu too high, so any transitions from them begin too low, in a true metal by some tenths of an eV.", "The lowest plasmon is taken as the first energy at which ε₁ rises through zero with an ε₂ under 2, or under 5 if that zero is sharp. The strongest peak of energy loss can lie far higher. Over 8 eV ε₁ often grazes zero, so the plasmon can be many eV wide, and another zero could have counted. Its energy hasn't been tested against measurement."], "structure": {"cell": {"a": 4.059, "b": 7.093, "c": 9.868}, "sites": [["Sr", "2a", 0, 0, 0], ["Cu", "4j", 0.5, 0, 0.2592], ["Ga", "2d", 0.5, 0, 0.5], ["Ga", "8l", 0, 0.1894, 0.3491]], "relaxed_in": "r²SCAN", "starting_structure": "a calculated one from the Alexandria database"}, "values": {"unscreened_plasma_energy_of_free_electrons_eV": 5.53, "least_unscreened_plasma_energy_over_polarisations_eV": 4.83, "polarisation_of_plasmon_and_onset": "along a", "lowest_plasmon_eV": 13.46, "interband_onset_eV": null, "reflectance_percent": {"450 nm": 70, "550 nm": 69, "633 nm": 68, "650 nm": 67}, "permittivity_at_633_nm": {"ε1": -11, "ε2": 35}, "interband_ε2": {"0.5 eV": 50, "0.75 eV": 47, "1 eV": 42, "1.25 eV": 36, "1.5 eV": 40, "2 eV": 33, "3 eV": 13, "5 eV": 5.6}, "plasmonic_quality_−ε1/ε2_at_633_nm": 0.32, "colour_CIELAB": {"L*": 87, "a*": -1, "b*": 0, "C*": 1}, "sunlight_absorbed_by_an_opaque_piece_percent": 32, "daylight_through_a_10_nm_film_percent": 13, "width_of_hyperbolic_range_eV": 0.0, "absorption_of_a_small_sphere_in_water_um2_per_um3": {"400 to 700 nm": 11, "700 to 1350 nm": 3.6}, "mean_interband_ε2_from_800_to_2500_nm": 43}, "ground_state": {"method": "r²SCAN", "program": "dft", "energy_above_hull_meV_per_atom": 43, "magnetic_order": "none"}, "notes_on_the_results": {"notes": ["The free electrons' plasma energy is 5.53 eV (6.4 along a, 4.8 along b and 5.2 along c). The plasmon is given for light polarised along a, where the crystal conducts best. With the transitions between bands, the lowest plasmon lies at 13.46 eV, where that polarisation's ε₁ rises through zero and ε₂, with the free electrons' part, is 0.32.", "For light polarised along a, the ε₂ of the transitions between bands is already over 1 at 0.3 eV, the lowest energy that is looked at, so no onset is given. A clear window, in which it stays under 1 just above the plasmon, is looked for only where the plasmon lies under 5 eV.", "At 633 nm, by axis, ε is −17 + 36i along a, 1.6 + 33i along b and −19 + 34i along c. Depending on the polarisation, it reflects 71% along a, 61% along b and 72% along c, a contrast of 12 points by the unrounded values.", "The absorption of a small sphere of it in water has no strong, clear peak between 0.5 and 5 eV, but rises to 83 μm² per μm³ by 5 eV. The sphere's plasmon needs ε₁ near −3.5 and a small ε₂.", "From 0.93 eV to 2.03 eV, ε₁ is negative for one polarisation and positive for another. But to count as hyperbolic it has to be larger in size than ε₂ in both, and no such range is 0.05 eV wide. Within that stretch it comes nearest at 1.31 eV, where ε is −11 + 28i along a, 11 + 29i along b and −5.5 + 58i along c.", "The remaining notes are on the crystal's structure and ground state.", "The crystal's relaxation began in space group C2/m with 8 atoms in the primitive cell, and ended within 0.03 Å of the higher symmetry of space group Immm."]}, "run_times": {"this_property": ["r²SCAN single point with independent-particle optics (8 atoms, 432 k-points, 216-point k-mesh for the optics, 106 bands, k·p interpolation between the k-points): 73 s on 4 vCPUs (AMD EPYC)."]}}